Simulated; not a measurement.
{"formula": "Ca10AlTi8NbSi10O50", "space_group": "P-1", "property": "orbital make-up of the electronic states", "method": {"name": "r²SCAN, with Löwdin's projections of the states", "program": "our DFT code", "known_error": "In our tests on 61 crystals, our DFT code and VASP agreed within 0.05 eV on a centre and 1 point on a share nine times in ten, but another choice of orbitals often changes a share by 10 to 60% of itself, and typically moves a centre by 0.1 eV, or by 0.3 for an early metal's d and 0.7 for a metal's p."}, "notes": ["Our DFT code projects the states on free atoms' orbitals, made orthogonal by Löwdin's method, and our own script averages over energy, so counts and shares are approximate.", "A shell's centre is the mean energy of the middle 80% of its filled states, over all its element's atoms, and its marks are the means around their 10% and 90% points. Its count includes its share of the bonds, so a formally empty shell has one too.", "What a shell has below the lowest energy that is counted, as in the 2s bands of N, O and F, is left out, so its count can be short.", "Energies are from the valence-band top, and states are counted down to −12 eV. A shell may have gaps between its marks, so its centre is a mean and needn't be a level. Weight in a distant band can pull a mark far out, and the centre too.", "The shares of the highest filled and the lowest empty state are means over any states that are degenerate with them. Those within 0.3 eV can differ, since a flatter band nearby can outweigh that state.", "The rest of the states lies in shells that aren't named, such as most elements' outer s, or in no orbital, as between the atoms. Most metals' empty p shells aren't projected on, so their neighbours' counts and shares take in part of that weight.", "The empty d shell of Ca is projected on for the shares, and not for the counts.", "The d shell of Ca is wide enough to take in part of the neighbours' states, so its weight in the filled states can be too high.", "The remaining notes are on the crystal's structure and ground state.", "In a wide-gap oxide of Ti, V, Nb, Ta, Mo or W, the gap in r²SCAN is typically 0 to 15% below the measured edge of absorption, by our tests."], "structure": {"cell": {"a": 6.573, "b": 7.038, "c": 21.963, "alpha": 86.77, "beta": 81.62, "gamma": 66.2}, "sites": [["Ca", "2i", 0.0651, 0.2335, 0.8684], ["Ca", "2i", 0.1379, 0.7538, 0.732], ["Ca", "2i", 0.2657, 0.2498, 0.4681], ["Ca", "2i", 0.3326, 0.7467, 0.3317], ["Ca", "2i", 0.4754, 0.2343, 0.068], ["Al", "1a", 0, 0, 0], ["Ti", "2i", 0.2009, 0.0013, 0.6], ["Ti", "2i", 0.2008, 0.5014, 0.6002], ["Ti", "2i", 0.3975, -0.0039, 0.2004], ["Ti", "2i", 0.3975, 0.4965, 0.1991], ["Nb", "1c", 0, 0.5, 0], ["Si", "2i", 0.0668, 0.7552, 0.8727], ["Si", "2i", 0.1382, 0.2514, 0.7278], ["Si", "2i", 0.2636, 0.7497, 0.4724], ["Si", "2i", 0.3341, 0.2486, 0.3275], ["Si", "2i", 0.454, 0.7547, 0.072], ["O", "2i", 0.0139, 0.2451, 0.9728], ["O", "2i", 0.0553, 0.383, 0.0862], ["O", "2i", 0.0572, 0.1191, 0.6849], ["O", "2i", 0.0697, 0.5917, 0.2249], ["O", "2i", 0.0958, 0.0831, 0.1735], ["O", "2i", 0.1009, 0.9094, 0.4259], ["O", "2i", 0.1263, 0.409, 0.3742], ["O", "2i", 0.1433, 0.8842, 0.9171], ["O", "2i", 0.1414, 0.6171, 0.515], ["O", "2i", 0.1877, 0.751, 0.6282], ["O", "2i", 0.2153, 0.2505, 0.572], ["O", "2i", 0.2594, 0.3853, 0.6854], ["O", "2i", 0.2527, 0.1157, 0.2849], ["O", "2i", 0.275, 0.5966, 0.8259], ["O", "2i", 0.2932, 0.9134, 0.0261], ["O", "2i", 0.3016, 0.088, 0.7736], ["O", "2i", 0.3338, 0.4061, 0.9746], ["O", "2i", 0.3402, 0.6154, 0.1147], ["O", "2i", 0.344, 0.8832, 0.515], ["O", "2i", 0.3868, 0.7469, 0.2279], ["O", "2i", 0.4089, 0.2479, 0.1717], ["O", "2i", 0.4552, 0.3819, 0.2848], ["O", "2i", 0.4576, 0.1185, 0.8851], ["O", "2i", 0.4716, 0.5891, 0.4258], ["O", "2i", 0.4972, 0.0887, 0.3738]], "relaxed_in": "r²SCAN", "starting_structure": "a calculated one from the Materials Project"}, "values": {"filled_shells": {"Al 3p": {"electrons_per_atom": 0.7, "centre_eV": -3.93, "lower_mark_eV": -5.7, "upper_mark_eV": -1.9}, "Ti 3d": {"electrons_per_atom": 1.9, "centre_eV": -3.14, "lower_mark_eV": -5.0, "upper_mark_eV": -1.2}, "Nb 4d": {"electrons_per_atom": 2.5, "centre_eV": -3.78, "lower_mark_eV": -5.9, "upper_mark_eV": -1.4}, "Si 3p": {"electrons_per_atom": 0.9, "centre_eV": -4.1, "lower_mark_eV": -4.9, "upper_mark_eV": -2.0}, "O 2p": {"electrons_per_atom": 5.1, "centre_eV": -2.36, "lower_mark_eV": -4.9, "upper_mark_eV": -0.6}}, "shares_within_0.3_eV_of_the_valence_band_top_percent": {"O 2p": 95, "Ti 3d": 2, "Ca 3d": 1, "the rest": 2}, "shares_within_0.3_eV_of_the_conduction_band_bottom_percent": {"Ti 3d": 85, "O 2p": 8, "Nb 4d": 2, "Si 3p": 1, "Ca 3d": 1, "the rest": 2}, "shares_of_the_highest_filled_state_percent": {"O 2p": 97, "Ca 3d": 1, "Si 3p": 1, "the rest": 2}, "shares_of_the_lowest_empty_state_percent": {"Ti 3d": 89, "O 2p": 7, "Ca 3d": 1, "the rest": 3}}, "ground_state": {"method": "r²SCAN", "program": "our DFT code", "energy_above_hull_meV_per_atom": 2, "magnetic_order": "none"}, "run_times": {"this_property": ["Our DFT code, r²SCAN single point with density of states, 2 runs (80 atoms, 60 k-points, 270-point k-mesh for the density of states): 21 to 23 min each on 16 vCPUs (Intel Xeon).", "Of these, the runs added for the analysis of the shells (methods run: r²SCAN) used 5.6 vCPU-hours.", "Of these, the runs added for the analysis of the band edges (methods run: r²SCAN) used 6.0 vCPU-hours.", "A calculation may also rest on runs that weren't added for it."]}}